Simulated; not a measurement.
{"series": "CHCHCCHCH* → CHCHC* + C2H2*, on the clean faces of conductors", "what_changes": "the face", "about": "These values are gathered from the members' own records, and the series may have further members that aren't given here. A pair of members is compared in the methods that have both. The methods disagree on it if two put it in opposite orders, each by more than any stated margin, and it's otherwise too close to tell if one is within that margin. Signs are counted likewise. A percentage is null where the mean size is within the margin. Agreement between methods doesn't show that they're right.", "quantities": [{"quantity": "the reaction's energy, in eV", "methods_and_checks": ["Plane-wave PAW DFT. rev-vdW-DF2 made the structures and vibrations, from starts that learned potentials proposed, and r²SCAN+rVV10, optB88-vdW and RPBE are single points on those structures. optB88-vdW is close kin to rev-vdW-DF2, so their agreement shows little, and RPBE has no dispersion, so it binds large fragments too weakly. A star marks what is adsorbed. Each fragment is alone in its cell on a clean face, where a film that grows is crowded and rough. Energies are electronic, with no zero-point energy unless they say so. Against 9 binding energies of H, O and small molecules on Ru, Rh and Ir, derived from measurements, the mean absolute error was 0.33 eV (29% of the mean size) in rev-vdW-DF2, 0.49 (43%) in r²SCAN+rVV10, 0.33 (29%) in optB88-vdW and 0.29 (25%) in RPBE. In rev-vdW-DF2, all of them were too strong. RPBE's error is mostly that of NH₃ and two alkanes, which it binds too weakly or not at all. In rev-vdW-DF2, 7 differences between them of over 0.2 eV (0.61 on average) were 25% off, and 100% had the right sign. So rev-vdW-DF2 missed our pass mark (0.2 eV and 25%, with differences under 50% off and 85% right in sign). Trends between faces are barely tested. No measured case had a halogen, a precursor or a large ligand, or was on Mo or a compound."], "members": [{"member": "Mo(110)", "rev-vdW-DF2": -0.74, "r²SCAN+rVV10": -0.89, "optB88-vdW": -0.68, "RPBE": -0.75}, {"member": "NiSi₂(111)", "rev-vdW-DF2": 0.92, "r²SCAN+rVV10": 1.05, "optB88-vdW": 0.89, "RPBE": 0.93}, {"member": "PtSi(011)", "rev-vdW-DF2": 1.32, "r²SCAN+rVV10": 1.41, "optB88-vdW": 1.31, "RPBE": 1.37}, {"member": "δ-Ni₂Si(100)", "rev-vdW-DF2": 0.44, "r²SCAN+rVV10": 0.32, "optB88-vdW": 0.47, "RPBE": 0.52}, {"member": "θ-CuAl₂(001)", "rev-vdW-DF2": 0.69, "r²SCAN+rVV10": 0.79, "optB88-vdW": 0.58, "RPBE": 0.57}], "agreement": {"margin": 0.05, "all methods but RPBE": {"on_each_member's_sign": {"agree": 5, "disagree": 0}, "on_each_pair's_order": {"agree": 10, "disagree": 0}}, "all methods": {"on_each_member's_sign": {"agree": 5, "disagree": 0}, "on_each_pair's_order": {"agree": 9, "disagree": 0, "too_close_to_tell": 1}}, "r²SCAN+rVV10 against rev-vdW-DF2": {"on_each_member's_sign": {"agree": 5, "disagree": 0}, "on_each_pair's_order": {"agree": 10, "disagree": 0}, "mean_difference": 0.01, "mean_absolute_difference_as_percent_of_the_mean_size": 14.4, "mean_absolute_difference_in_changes_between_members_as_percent_of_their_mean_size": 17.0}, "optB88-vdW against rev-vdW-DF2": {"on_each_member's_sign": {"agree": 5, "disagree": 0}, "on_each_pair's_order": {"agree": 10, "disagree": 0}, "mean_difference": -0.012, "mean_absolute_difference_as_percent_of_the_mean_size": 5.8, "mean_absolute_difference_in_changes_between_members_as_percent_of_their_mean_size": 8.7}, "RPBE against rev-vdW-DF2": {"on_each_member's_sign": {"agree": 5, "disagree": 0}, "on_each_pair's_order": {"agree": 9, "disagree": 0, "too_close_to_tell": 1}, "mean_difference": 0.002, "mean_absolute_difference_as_percent_of_the_mean_size": 6.6, "mean_absolute_difference_in_changes_between_members_as_percent_of_their_mean_size": 10.0}}}, {"quantity": "the barrier, as the rise from the reactants to the highest of them, the top and the products, in eV", "methods_and_checks": ["Plane-wave PAW DFT. rev-vdW-DF2 made the structures and vibrations, from starts that learned potentials proposed, and r²SCAN+rVV10, optB88-vdW and RPBE are single points on those structures. optB88-vdW is close kin to rev-vdW-DF2, so their agreement shows little, and RPBE has no dispersion, so it binds large fragments too weakly. A star marks what is adsorbed. Each fragment is alone in its cell on a clean face, where a film that grows is crowded and rough. Energies are electronic, with no zero-point energy unless they say so. Against 15 barriers of small molecules on Ru, Rh, Ir and NiAl, derived from measurements (three are those of functionals that match molecular beams, one of them RPBE), the mean absolute error was 0.41 eV (46% of the mean size) in rev-vdW-DF2, 0.50 (55%) in r²SCAN+rVV10, 0.35 (39%) in optB88-vdW and 0.16 (18%) in RPBE. On average rev-vdW-DF2 put the 7 from the gas 0.56 eV (77%) too low, the 5 splittings on the surface 0.29 eV (31%) too low and the 3 recombinations 0.28 eV (22%) too high. In rev-vdW-DF2, 29 differences between them of over 0.2 eV (0.87 on average) were 58% off, and 86% had the right sign. So rev-vdW-DF2 missed our pass mark (0.2 eV and 25%, with differences under 50% off and 85% right in sign). RPBE met it. Trends between faces are barely tested. No measured case had a halogen, a precursor or a large ligand, or was on Mo or a silicide."], "members": [{"member": "Mo(110)", "rev-vdW-DF2": 0.59, "r²SCAN+rVV10": 0.61, "optB88-vdW": 0.65, "RPBE": 0.61}, {"member": "NiSi₂(111)", "rev-vdW-DF2": 1.8, "r²SCAN+rVV10": 2.0, "optB88-vdW": 1.75, "RPBE": 1.78}, {"member": "PtSi(011)", "note": "The minimum just after the top lies 0.72 eV below the products apart, so the way back from there is that much higher.", "rev-vdW-DF2": 2.73, "r²SCAN+rVV10": 2.85, "optB88-vdW": 2.71, "RPBE": 2.75}, {"member": "δ-Ni₂Si(100)", "rev-vdW-DF2": 1.37, "r²SCAN+rVV10": 1.32, "optB88-vdW": 1.46, "RPBE": 1.55}, {"member": "θ-CuAl₂(001)", "rev-vdW-DF2": 1.44, "r²SCAN+rVV10": 1.45, "optB88-vdW": 1.47, "RPBE": 1.64}], "agreement": {"margin": 0.05, "all methods but RPBE": {"on_each_member's_sign": {"agree": 5, "disagree": 0}, "on_each_pair's_order": {"agree": 9, "disagree": 0, "too_close_to_tell": 1}}, "all methods": {"on_each_member's_sign": {"agree": 5, "disagree": 0}, "on_each_pair's_order": {"agree": 9, "disagree": 0, "too_close_to_tell": 1}}, "r²SCAN+rVV10 against rev-vdW-DF2": {"on_each_member's_sign": {"agree": 5, "disagree": 0}, "on_each_pair's_order": {"agree": 10, "disagree": 0}, "mean_difference": 0.06, "mean_absolute_difference_as_percent_of_the_mean_size": 5.0, "mean_absolute_difference_in_changes_between_members_as_percent_of_their_mean_size": 13.0}, "optB88-vdW against rev-vdW-DF2": {"on_each_member's_sign": {"agree": 5, "disagree": 0}, "on_each_pair's_order": {"agree": 9, "disagree": 0, "too_close_to_tell": 1}, "mean_difference": 0.022, "mean_absolute_difference_as_percent_of_the_mean_size": 3.2, "mean_absolute_difference_in_changes_between_members_as_percent_of_their_mean_size": 7.6}, "RPBE against rev-vdW-DF2": {"on_each_member's_sign": {"agree": 5, "disagree": 0}, "on_each_pair's_order": {"agree": 10, "disagree": 0}, "mean_difference": 0.08, "mean_absolute_difference_as_percent_of_the_mean_size": 5.5, "mean_absolute_difference_in_changes_between_members_as_percent_of_their_mean_size": 12.7}}}]}